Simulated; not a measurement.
{"formula": "CsBeI3", "space_group": "C2/m", "property": "band gap under pressure", "method": {"name": "r²SCAN+rVV10, from cells of slightly less and more volume with the shape and atoms relaxed, at 0 K", "program": "dft", "known_error": "In our tests of r²SCAN on nine mostly stiff crystals without moments, the gap's dE/d ln V was on average 1.0 eV from the measured one and its dE/dP 7 meV per GPa, though a soft crystal's error per GPa can be many times that."}, "notes": ["The slopes leave out spin–orbit coupling, which can change them.", "The remaining notes are on the crystal's structure and ground state.", "The gap of a halide in r²SCAN+rVV10 is typically 25 to 35% too narrow, by our tests.", "With spin–orbit coupling a gap in r²SCAN+rVV10 is usually too narrow, so it needn't be nearer the real one than the gap without."], "structure": {"cell": {"a": 12.419, "b": 10.343, "c": 6.156, "beta": 92.19}, "sites": [["Cs", "4i", 0.1691, 0, 0.74], ["Be", "4g", 0, 0.3463, 0], ["I", "4i", 0.3952, 0, 0.213], ["I", "8j", 0.114, 0.2189, 0.2344]], "relaxed_in": "r²SCAN+rVV10", "starting_structure": "a guess, made by putting other elements into another crystal's structure, and relaxing or resizing it with learned potentials"}, "values": {"gap_slope_with_pressure_meV_per_GPa": -226, "gap_slope_with_log_volume_eV": 2.67, "least_direct_gap_slope_with_log_volume_eV": 3.03, "hydrostatic_bulk_modulus_GPa": 11.8}, "ground_state": {"method": "r²SCAN+rVV10", "program": "dft", "energy_above_hull_meV_per_atom": 0, "band_gap_eV": 4.56, "band_gap_with_spin_orbit_eV": 4.32, "magnetic_order": "none"}, "notes_on_the_results": {"notes": ["With 2% less and more volume (steps of 0.02 in ln V), and the shape and atoms relaxed, the pressure changes by +0.25 and −0.22 GPa, which is a bulk modulus of 11.8 GPa. Each 1% of volume changes a by 0.44%, b by 0.14% and c by 0.44%, and the angles too.", "The r²SCAN+rVV10 gap changes by −55 meV when squeezed and by +52 meV when stretched, so dE/d ln V is 2.67 eV and dE/dP is −226.2 meV per GPa.", "The least direct gap changes by −62 meV when squeezed and by +59 meV when stretched, so its dE/d ln V is 3.03 eV and its dE/dP is −256.8 meV per GPa."]}, "run_times": {"this_property": ["r²SCAN+rVV10 relaxation in a fixed cell, 7 runs (10 atoms, 90 k-points): from 9 s to 31 s (both of those: 1 step) on 16 vCPUs, summing to 2.0 min.", "r²SCAN+rVV10 single point with band energies, 3 runs (10 atoms, bands at 50 k-points): from 9 s (30 k-points) to 15 s (24 k-points) on 16 vCPUs (Intel Xeon), summing to 37 s.", "Together these used 41 vCPU-minutes."]}}